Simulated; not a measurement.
{"material": "amorphous In₁₀S₇₁Se₁₉", "family": "infrared chalcogenide glasses", "design": {"base": "S", "second": "Se", "second_percent": 19, "third": "In", "third_percent": 10, "fourth": null, "fourth_percent": 0}, "nominal_atomic_percent": {"In": 10.0, "S": 71.0, "Se": 19.0}, "method": "One cell of this glass. A learned potential (a NEP) made a melt of about 100 atoms at 1400 K. The DFT code then cooled it on r²SCAN+rVV10's own forces, from 1200 to 300 K at 14 K/ps under 0.3 GPa, at Γ, with large-core PAW datasets, a cutoff of 300 eV, a smearing of 0.15 eV, steps of 7 fs and a loose convergence of the electrons. It then relaxed the atoms and the volume at 0 K, with its usual datasets. One cell's values scatter about the glass's. The load was chosen to bring six trial glasses near their measured densities when a learned potential cooled them. So fast a quench leaves more disorder than a real glass has, and the composition may really crystallise or unmix. The DFT code calculated the cells in r²SCAN+rVV10 at Γ, without spin. A cell counts as relaxed if no force is over 0.15 eV/Å. A learned potential proposes how the ions follow a strain or a field, and directions in which it slides are pinned. That can leave one cell's modulus a fifth too high. The moduli are Voigt's averages, an upper bound. Neighbours are counted within 0.4 Å of the sum of their covalent radii but not across four-membered rings, and their means are over the atoms. The mean bond length averages each kind of bond's median. The formation energy is from the elements' crystals, in the same build and at the same cutoff but on their own k-meshes, with no correction. The electrons' responses are plain r²SCAN's. ε∞ and the Born charges are by perturbation theory, on a shifted 2×2×2 mesh. The spectrum is the DFT code's, of independent electrons on a 2×2×2 mesh, with the empty bands raised by HSE06's shift. Tauc's line is fitted where α is 100,000 to 400,000 per cm. The index is at 1550 nm, from that spectrum alone. The index leaves out the defects' absorption, below the Tauc gap or under 0.25 eV in r²SCAN. From that cut up to the foot of the range of Tauc's fit, or to 0.2 eV above the cut if that is higher, ε₂ is capped by a curve of Tauc's form, (1 − cut/E)², which is scaled to meet the spectrum there, so that ε₂ falls to zero with no step. That shape is a choice. The cut, and the share of ε₂ that the cap keeps, are the whole glass's. A nearly gapless cell's index can be a fifth from the others'.", "check_against_measurements": "None of these values has been checked against measurements.", "atoms_in_the_cell": {"In": 10, "S": 71, "Se": 19}, "density_g_per_cm3": 2.973, "youngs_modulus_gpa": null, "mean_coordination": 2.38, "mean_bond_length_angstrom": 2.29, "formation_energy_ev_per_atom": -0.072, "static_dielectric_constant": 7.849, "refractive_index": 2.274, "tauc_gap_ev": 1.954, "bulk_modulus_gpa": null, "shear_modulus_gpa": null, "electronic_dielectric_constant": 5.361, "hse06_gap_between_levels_at_gamma_ev": 2.121, "failures": [], "structure_relaxed_by_dft": {"cubic_cell_side_angstrom": 14.012, "positions_angstrom": {"In": [[5.462, 5.241, 13.781], [6.51, 3.974, 2.919], [7.618, 1.861, 13.661], [6.471, 8.039, 2.28], [2.901, 7.433, 3.44], [5.242, 13.757, 1.951], [8.2, 12.24, 0.571], [1.664, 9.663, 6.967], [5.615, 10.62, 5.26], [4.38, 12.704, 12.653]], "S": [[5.013, 5.917, 2.273], [6.03, 12.953, 10.758], [0.59, 11.775, 7.622], [2.461, 11.887, 1.982], [9.322, 7.324, 11.588], [9.028, 12.225, 12.293], [12.327, 3.663, 3.159], [2.158, 2.459, 7.492], [0.544, 4.797, 9.574], [2.218, 12.828, 11.429], [10.31, 7.169, 6.189], [9.01, 5.548, 3.568], [13.659, 1.63, 11.706], [11.806, 12.592, 9.591], [5.611, 7.111, 9.521], [7.787, 13.691, 11.517], [5.413, 1.833, 7.536], [3.062, 5.739, 5.187], [9.583, 6.211, 9.87], [7.583, 4.186, 0.647], [4.595, 4.509, 11.587], [3.616, 6.959, 6.742], [2.517, 12.436, 3.924], [0.232, 4.673, 0.396], [1.208, 8.325, 11.706], [13.386, 8.914, 4.28], [2.844, 13.657, 0.983], [5.531, 7.846, 13.818], [0.157, 3.273, 3.966], [11.008, 2.399, 4.279], [13.444, 0.154, 4.679], [6.989, 12.501, 7.228], [13.261, 5.251, 12.691], [0.603, 9.799, 10.255], [2.508, 9.48, 12.73], [6.498, 5.677, 8.4], [9.749, 2.054, 12.463], [4.555, 2.29, 2.553], [1.503, 7.558, 1.406], [1.941, 5.823, 0.391], [4.613, 9.304, 3.314], [8.913, 5.791, 5.677], [7.726, 0.433, 1.718], [7.665, 9.299, 5.684], [6.149, 8.948, 12.249], [10.21, 6.448, 13.22], [7.62, 9.261, 7.703], [2.193, 12.945, 7.038], [1.384, 9.386, 4.464], [7.332, 3.105, 5.061], [1.634, 2.063, 11.572], [12.856, 2.03, 9.789], [11.618, 10.599, 13.697], [13.283, 0.923, 6.465], [8.818, 7.368, 2.689], [8.091, 11.252, 8.304], [11.515, 3.482, 9.886], [4.088, 3.303, 7.902], [11.547, 11.399, 2.82], [1.959, 7.442, 7.896], [2.432, 0.555, 10.389], [5.903, 1.682, 5.505], [12.663, 5.355, 9.515], [12.214, 6.973, 13.155], [4.154, 10.34, 7.355], [10.081, 10.479, 3.835], [13.224, 13.486, 0.694], [10.469, 13.523, 8.449], [3.786, 12.258, 8.102], [0.74, 1.406, 3.471], [12.364, 10.002, 1.474]], "Se": [[12.306, 6.213, 6.232], [1.072, 4.309, 7.394], [5.658, 11.495, 0.602], [11.262, 0.344, 1.246], [10.979, 2.452, 0.237], [7.985, 4.69, 9.738], [5.092, 1.53, 12.911], [10.462, 12.491, 6.378], [3.901, 2.843, 0.502], [8.147, 10.621, 2.627], [11.081, 10.555, 10.281], [4.227, 9.971, 11.401], [8.614, 13.569, 5.706], [4.657, 12.994, 4.469], [3.802, 6.233, 10.505], [11.461, 2.529, 6.33], [13.073, 12.166, 12.962], [12.753, 9.194, 9.29], [13.063, 6.761, 4.062]]}}, "notes_on_the_results": {"why_null": "Values of youngs_modulus_gpa, bulk_modulus_gpa and shear_modulus_gpa that aren't known to be sound are left out."}, "run_times": ["melt and quench on a learned NEP in LAMMPS, and an anneal on PET-MAD-S 1.6, of which only 4 hot melts are used here, 6 runs (100 atoms): 745 to 1,237 s each on 4 vCPUs (AMD EPYC, Intel Xeon).", "r²SCAN+rVV10 dynamics in the DFT code, for one of a quench's four stages, 16 runs (100 atoms): 273 to 501 s each on one H100.", "r²SCAN+rVV10 relaxation, 4 runs (100 atoms): 198 to 485 s each on 8 vCPUs (Intel Xeon).", "r²SCAN optical spectrum and HSE06 levels in the DFT code, 4 runs (100 atoms): 103 to 165 s each on 16 vCPUs (Intel Xeon).", "r²SCAN+rVV10 elastic constants in the DFT code, with the ions' moves proposed by the learned potential PET-MAD-S 1.6, 4 runs (100 atoms): 182 to 238 s each on 16 vCPUs (AMD EPYC).", "r²SCAN response to a field in the DFT code, 3 runs (100 atoms): 15 to 17 s each on one H100.", "r²SCAN+rVV10 force constants in the DFT code, along moves proposed by the learned potential PET-MAD-S 1.6, 3 runs (100 atoms): 151 to 314 s each on 16 vCPUs (AMD EPYC, Intel Xeon)."]}